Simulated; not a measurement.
{"formula": "NaAlP2S6", "space_group": "Fdd2", "property": "Seebeck coefficient against doping and temperature", "of": {"carriers": "electrons"}, "method": {"name": "Boltzmann equation at a constant relaxation time, on r²SCAN's bands with spin–orbit coupling", "program": "The DFT code and BoltzTraP2 26.3.1", "known_error": "In our only tests with gaps over 1 eV in r²SCAN, on three oxides and TiCoSb, whose gaps reach 2.2 eV, it fell short of all 14 measured coefficients, typically by a third. Our checks add no k-points between the lines that a note describes, so a value can occasionally be off by several times what they show, above all where many bands cross near an edge, as in a supercell."}, "notes": ["Each mass is that of one parabolic band with as many electrons and the same conductivity or Seebeck coefficient.", "The values without an axis are for grains of all orientations side by side.", "While one sign of carrier conducts, the coefficient depends on how the relaxation time changes with energy, and not on its length. The second set of values has scattering in proportion to the density of states, which in doped crystals missed measurements by more, nearly always falling short, and sometimes had the wrong sign.", "The highest power factor is sought among the dopings of 10¹⁷ to 10²¹ per cm³ that give the coefficient the carriers' own sign, and leave the Fermi level within 0.5 eV of the gap.", "Doping only moves the Fermi level in the static crystal's bands, which is crude at 10²¹ per cm³. Phonon drag and polarons are left out, and whether the crystal can be so doped or so heated isn't calculated.", "The remaining notes are on the crystal's structure and ground state.", "The gap in r²SCAN is typically 20 to 30% too narrow, by our tests."], "values": {"net_doping_per_cm3": [1e+18, 1e+19, 1e+20, 1e+21], "seebeck_coefficient_microvolt_per_K": {"300 K": [-534, -337, -152, -33], "600 K": [-616, -418, -224, -60], "900 K": [-658, -460, -263, -78]}, "seebeck_coefficient_with_scattering_by_density_of_states_microvolt_per_K": {"300 K": [-496, -300, -120, -7], "600 K": [-574, -376, -184, -22], "900 K": [-616, -418, -222, -44]}, "seebeck_coefficient_by_axis_microvolt_per_K": {"a": {"300 K": [-532, -335, -150, -28], "600 K": [-611, -413, -219, -52], "900 K": [-652, -454, -257, -72]}, "b": {"300 K": [-551, -353, -166, -43], "600 K": [-636, -438, -243, -78], "900 K": [-680, -482, -285, -100]}, "c": {"300 K": [-532, -335, -150, -32], "600 K": [-614, -416, -222, -57], "900 K": [-656, -458, -261, -75]}}, "conductivity_over_relaxation_time_1e18_per_ohm_m_s": {"300 K": [0.032, 0.32, 3.2, 26], "600 K": [0.031, 0.31, 3.0, 24], "900 K": [0.028, 0.28, 2.7, 22]}, "conductivity_over_relaxation_time_by_axis_1e18_per_ohm_m_s": {"a": {"300 K": [0.013, 0.13, 1.3, 9.5], "600 K": [0.012, 0.12, 1.2, 8.6], "900 K": [0.011, 0.11, 1.0, 7.6]}, "b": {"300 K": [0.0089, 0.09, 0.96, 11], "600 K": [0.0098, 0.098, 1.0, 10], "900 K": [0.0099, 0.099, 1.0, 9.4]}, "c": {"300 K": [0.074, 0.74, 7.3, 59], "600 K": [0.07, 0.7, 6.9, 54], "900 K": [0.063, 0.63, 6.2, 48]}}, "fermi_level_above_the_conduction_band_bottom_eV": {"300 K": [-0.1, -0.04, 0.04, 0.25], "600 K": [-0.25, -0.13, 0.01, 0.24], "900 K": [-0.42, -0.24, -0.05, 0.22]}, "conductivity_mass_in_electron_masses": {"300 K": [0.88, 0.88, 0.89, 1.1], "600 K": [0.92, 0.92, 0.94, 1.2], "900 K": [1.0, 1.0, 1.0, 1.3]}, "seebeck_mass_in_electron_masses": {"300 K": [1.4, 1.4, 1.3, 1.1], "600 K": [1.3, 1.3, 1.3, 1.0], "900 K": [1.2, 1.2, 1.2, 0.91]}, "highest_power_factor_over_relaxation_time_1e10_W_per_m_K2_s": {"300 K": 7.3, "600 K": 17, "900 K": 23}, "doping_at_that_power_factor_per_cm3": {"300 K": 1e+20, "600 K": 2e+20, "900 K": 3e+20}, "seebeck_coefficient_at_that_power_factor_microvolt_per_K": {"300 K": -141, "600 K": -158, "900 K": -175}, "gap_of_these_bands_eV": 3.05}, "structure": {"cell": {"a": 8.198, "b": 11.026, "c": 20.862}, "sites": [["Na", "8a", 0, 0, 0], ["Al", "8a", 0, 0, 0.3361], ["P", "16b", 0.1102, 0.4409, 0.6758], ["S", "16b", 0.0038, 0.2786, 0.8487], ["S", "16b", 0.03, 0.2392, 0.5099], ["S", "16b", 0.034, 0.267, 0.668]], "relaxed_in": "r²SCAN", "starting_structure": "a calculated one from the Materials Project"}, "ground_state": {"method": "r²SCAN", "program": "dft", "energy_above_hull_meV_per_atom": 0, "magnetic_order": "none"}, "notes_on_the_results": {"notes": ["The bands have a gap of 3.05 eV, against a gap of 3.06 eV without spin–orbit coupling.", "Within 0.3 eV of their bottom, the conduction bands have minima at Γ (one valley).", "The sums count the calculated bands' states within 1.2 eV of the band edges, with BoltzTraP2's limit on the Fermi function's argument (fd._FD_XMAX) set to 60. For the second set, our script finds the mean squared velocity at each energy in bins of 0.005 meV, on up to eight randomly shifted k-meshes.", "BoltzTraP2 interpolated the bands from 788 k-points that symmetry leaves distinct, and misses further points near the edges by about 1 meV. The crystal's lattice planes lie up to 10.4 Å apart, so each k-point near a band edge was put on a line of 16 across the zone, at right angles to those planes. As a check, the sums were repeated with lines of half as many, and with a Fourier series that is smoother from one line to the next, each time with other random shifts. That changes the given tables of Seebeck coefficients and conductivities by 1% or less, with a coefficient's size taken as at least 86 μV/K and at most 500."]}, "run_times": {"this_property": ["r²SCAN+SOC single point with band energies, 3 runs (20 atoms, 24 k-points): from 32 s (bands at 26 k-points) to 2.0 min (bands at 128 k-points) on 16 vCPUs (AMD EPYC), summing to 3.2 min.", "r²SCAN+SOC single point with band energies, 3 runs (20 atoms, 24 k-points): from 2.5 min to 6.8 min (both of those: bands at 211 k-points) on 16 vCPUs (Intel Xeon), summing to 15 min.", "BoltzTraP2, band interpolation and Boltzmann transport, 3 runs (20 atoms, 36 bands): from 30 s to 39 s (both of those: 788 irreducible k-points) on 4 vCPUs (AMD EPYC), summing to 1.8 min.", "BoltzTraP2, band interpolation and search for valleys (20 atoms, 36 bands, 162 irreducible k-points): 2 s on 4 vCPUs (AMD EPYC).", "Together these used 5.1 vCPU-hours."]}}